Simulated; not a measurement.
{"formula": "C6H8BKN4", "space_group": "Cmc2_1", "property": "lattice thermal conductivity", "of": {"temperature_K": 600}, "method": {"name": "the phonons' Boltzmann equation with three-phonon, four-phonon and isotope scattering, and wave-like tunnelling between branches, on forces from r²SCAN+rVV10", "program": "The DFT code, phono3py 4.13 and FourPhonon 1.3, with our own scripts for the force constants", "known_error": "In our tests near 300 K, some in PBEsol, crystals that were too anharmonic for this method or had imaginary modes came out at 0.3 to 4 times the measured value."}, "notes": ["An element's sites are numbered in the order in which the structure lists them.", "Wavevectors q are in the reciprocal axes of the conventional cell.", "The remaining notes are on the crystal's structure and ground state.", "The gap in r²SCAN+rVV10 is typically 20 to 30% too narrow, by our tests."], "caution": "Some of these results are doubtful; see the notes after them.", "structure": {"cell": {"a": 16.844, "b": 5.745, "c": 8.62}, "sites": [["K", "4a", 0, 0.0418, -0.0046], ["B", "4a", 0, 0.4872, 0.2285], ["C", "8b", 0.1271, 0.434, 0.8969], ["C", "8b", 0.161, 0.1023, 0.7881], ["C", "8b", 0.1828, 0.2571, 0.9065], ["N", "8b", 0.0759, 0.3821, 0.7812], ["N", "8b", 0.0966, 0.1778, 0.7126], ["H", "4a", 0, 0.2953, 0.2868], ["H", "4a", 0, 0.4811, 0.0885], ["H", "8b", 0.12, 0.4101, 0.4655], ["H", "8b", 0.189, 0.059, 0.2539], ["H", "8b", 0.2322, 0.2453, 0.9856]], "relaxed_in": "r²SCAN+rVV10", "starting_structure": "a measured one from the Crystallography Open Database"}, "values": {"conductivity_W_per_m_K": null}, "ground_state": {"method": "r²SCAN+rVV10", "program": "dft", "energy_above_hull_meV_per_atom": 253, "magnetic_order": "none"}, "notes_on_the_results": {"notes": ["The conductivity isn't settled, since the calculation gives its phonons a mean width of 27.8% of their frequencies, counting none as over 100%, which is too wide for the method, whose limit is 8%. That width may be the method's error, since the crystal has stiff bonds, with phonons up to 3241 cm⁻¹, and where such bonds swing, as in a molecular ion, this method can overstate four-phonon scattering. Without four-phonon scattering, whose calculated rates are unsure once they are so high, the mean width would be 3.9%. The fitted force constants give no imaginary phonon.", "Much of the heat would pass by tunnelling between modes, which this method overestimates in a crystal of weakly bound layers, chains or molecules. The solution itself came to 1.86 W/(m K), as a mean over directions. That and the figures below may be far off, and count as no values. In our tests, crystals that were too anharmonic mostly came out at 0.4 to 0.9 times their measured conductivities, but CuI at 4 times. The force constants were fitted to the forces in 70 randomly displaced supercells, with Born charges found by perturbation theory with r²SCAN.", "By direction, the solution came to 1.63 W/(m K) along a, 2.40 along b and 1.55 along c. The lowest isn't settled, since much of it is tunnelling between modes, which this method overestimates across weakly bound layers or chains.", "The heat capacity is 2.51 MJ/(m³ K). In displacements as large as classical thermal motion's, the cubic forces are 16% of the harmonic ones. The strongest bonds set that figure, which says little of a loosely held atom. Over all the modes, most of which carry little heat, the phonons' widths are on average 27.8% of their frequencies, and would be 3.9% without four-phonon scattering. Four-phonon collisions make 50% of the scattering of those that carry the heat.", "Half of the heat is carried by phonons below 39 cm⁻¹, and nine tenths below 76, in a spectrum that reaches 3241 and whose widest gap runs from 1522 to 2478. Half is carried by free paths of over 1.9 nm, in modes that hold 0.64% of the heat capacity. Half is carried by phonons that are faster than 2.0 km/s, and half by those that live longer than 0.84 ps. These medians follow whichever modes still carry the heat, so more scattering can raise them.", "By frequency, 50% of the heat is carried below 40 cm⁻¹, and from there, in steps of 20 cm⁻¹, the shares are 26, 14, 3, 1 and 1%, with 4% above 140. By branch, counted from the lowest at each wavevector, the first 6 carry 23, 26, 25, 7, 2 and 7%, and the other 114 together 10%.", "These are the 8 modes with the largest shares of the heat on this mesh of 90 wavevectors, each with its number of equivalent wavevectors, its frequency, speed and lifetime, and their joint share: branch 3 at q = (1/3, 0, 0), ×2, 23 cm⁻¹, 3.3 km/s, 3.6 ps, 7.2%; branch 6 at q = (0, 1/5, 1/3), ×4, 70 cm⁻¹, 2.6 km/s, 1.1 ps, 5.2%; branch 2 at q = (1/3, 1/5, 0), ×4, 34 cm⁻¹, 2.7 km/s, 0.88 ps, 4.3%; branch 3 at q = (0, 1/5, 0), ×2, 40 cm⁻¹, 3.2 km/s, 0.83 ps, 3.7%; branch 2 at q = (1/3, 0, 1/3), ×4, 37 cm⁻¹, 2.2 km/s, 0.86 ps, 3.4%; branch 1 at q = (0, 0, 1/3), ×2, 23 cm⁻¹, 1.9 km/s, 1.8 ps, 3.4%; branch 1 at q = (1/3, 1/5, 0), ×4, 27 cm⁻¹, 1.7 km/s, 1.7 ps, 3.2%; branch 3 at q = (1/3, 1/5, 0), ×4, 45 cm⁻¹, 2.8 km/s, 0.60 ps, 3.1%. The modes nearest Γ also stand for the longer waves that the mesh misses, so their shares, and those of the lowest frequencies, depend on the mesh. The four-phonon rates are sampled at random, so the lifetime and share of a mode that is scattered mostly that way can be far off.", "It would be 10% higher without four-phonon scattering, the same with one isotope of each element, and the same by relaxation times. Tunnelling between modes gives 94% of it, or 1.8 W/(m K), which is left out of the shares of the heat above. In grains of 100 nm, whose walls scatter every phonon, it is 1.86 W/(m K), or 100% as much. That includes 1.8 W/(m K) of tunnelling, which was calculated again with the walls' scattering added to the modes' widths. Of the heat in those grains, tunnelling aside, half is carried below 40 cm⁻¹ and nine tenths below 76, and the lowest three branches carry 74%. Tunnelling isn't calculated again for the mean values without four-phonon scattering and with one isotope of each element, but is held at 1.8 W/(m K).", "By the fitted force constants, the lowest optical mode at Γ is 71 cm⁻¹, with 62% of its kinetic energy on C (25% on C3 and 20% on C2), 15% on N and 11% on K; and the lowest mode of the waves that double the cell, at the zone-boundary point q = (1, 0, 0), is 22 cm⁻¹, moving the atoms mostly along c, with 33% of its kinetic energy on N (18% on N1 and 14% on N2), 32% on C (14% on C1) and 23% on K. Under 40 cm⁻¹ the fit can be off by tens of cm⁻¹, and can hide a weak instability. A mode can be low because its atoms are heavy, so these shares needn't show which atom is held most loosely.", "At 600 K its phonons are strongly damped. Heat then also shifts their frequencies, which is left out, and can change the value by a third or more. The widths and the four-phonon share may be too high, and the conductivity too low, since the crystal has stiff bonds, with phonons up to 3241 cm⁻¹, and where such bonds swing, as in a molecular ion, this method can overstate four-phonon scattering. Hydrogen's zero-point motion is large, and its effect on the force constants is left out. In our test, r²SCAN gave LiH 1.5 times its measured conductivity, and NaH 3 times a pressed pellet's.", "In its harmonic spectrum, by frozen waves, a mode at Γ or on the zone's boundary is too soft, beside the calculation's noise, to be sure of its frequency or that it's real.", "The remaining notes are on the crystal's structure and ground state.", "Its volume ends 5% smaller than in the measured structure from which it began. The calculation leaves out thermal and zero-point expansion."]}, "run_times": {"this_property": ["Drawing of randomly displaced supercells: 7 s on 4 vCPUs (AMD EPYC).", "r²SCAN+rVV10 single point, 74 runs: from 7 s (120 atoms, 2 k-points) to 19 s (200 atoms, 4 k-points) on 16 vCPUs (AMD EPYC), summing to 16 min.", "r²SCAN DFPT permittivity and Born charges with their ground state (40 atoms, 24 k-points, further k-points of its own for the field's response): 15 s on 16 vCPUs (AMD EPYC).", "phono3py and FourPhonon, phonon Boltzmann transport with three-phonon scattering and randomly sampled four-phonon processes, after a fit of force constants to given forces (40 atoms, 90 three-phonon q-points): 14 min on 16 vCPUs (AMD EPYC).", "Together these used 8.1 vCPU-hours."]}}